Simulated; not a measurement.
{"formula": "Zr2Pd9In", "space_group": "I4mm", "property": "plasma frequency and Fermi velocity", "method": {"name": "r²SCAN", "program": "The DFT code and BoltzTraP2 26.3.1", "known_error": "In our tests on 28 metals, its plasma frequencies missed the measured ones by 13% in the median and were mostly too high, most of all in the magnets Fe and FeSn, at 1.7 and 2.6 times the measured."}, "notes": ["BoltzTraP2 interpolated the bands from 684 irreducible k-points. The sums over the Fermi surface are at 300 K, without spin–orbit coupling. The plasma frequency is Drude's, unscreened. All electrons are taken to have one mean free path λ, which isn't calculated. Correlations that make electrons heavier are left out."], "structure": {"cell": {"a": 4.015, "c": 23.887}, "sites": [["Zr", "2a", 0, 0, 0], ["Zr", "2a", 0, 0, 0.1698], ["Pd", "2a", 0, 0, 0.3377], ["Pd", "2a", 0, 0, 0.5026], ["Pd", "2a", 0, 0, 0.6679], ["Pd", "4b", 0, 0.5, 0.0853], ["Pd", "4b", 0, 0.5, 0.2501], ["Pd", "4b", 0, 0.5, 0.4203], ["In", "2a", 0, 0, 0.8329]], "relaxed_in": "r²SCAN", "starting_structure": "a calculated one, made by putting other elements into a structure from the Materials Project or the Crystallography Open Database and relaxing it with the learned potential PET-OMat"}, "values": {"plasma_frequency_eV": 3.1, "rms_fermi_velocity_1e5_m_per_s": 3.73, "resistivity_times_mean_free_path_1e-16_ohm_m2": 23.0, "lowest_plasma_frequency_eV": 2.84, "highest_plasma_frequency_eV": 3.22, "resistivity_times_mean_free_path_along_best_axis_1e-16_ohm_m2": 19.5, "resistivity_times_mean_free_path_along_worst_axis_1e-16_ohm_m2": 36.2}, "ground_state": {"method": "r²SCAN", "program": "dft", "energy_above_hull_meV_per_atom": 39, "magnetic_order": "none"}, "notes_on_the_results": {"notes": ["The plasma frequency is 3.22 eV in the ab plane and 2.84 along c, with a root mean square of 3.10. On their own k-mesh, these sums have 0.42 states per eV and atom at the Fermi level.", "The resistivity times λ is 19.5 × 10⁻¹⁶ Ω m² in the ab plane and 36.2 along c, with a harmonic mean of 23.0.", "The remaining notes are on the crystal's structure and ground state.", "The crystal lies 39 meV per atom above another structure of this formula, one from Alexandria in space group P4/mmm."]}, "run_times": {"this_property": ["r²SCAN single point with band energies (12 atoms, 256 k-points, bands at 51 k-points): 36 s on 4 vCPUs (Intel Xeon).", "r²SCAN single point with band energies, 6 runs (12 atoms, 256 k-points): from 14 s (bands at 106 k-points) to 62 s (bands at 320 k-points) on 16 vCPUs (AMD EPYC), summing to 3.8 min.", "BoltzTraP2, band interpolation and Boltzmann transport, 4 runs (12 atoms): from 5 s (5 bands, 51 irreducible k-points) to 10 s (5 bands, 684 irreducible k-points) on 4 vCPUs (AMD EPYC), summing to 28 s.", "Together these used 65 vCPU-minutes."]}}